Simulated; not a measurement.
{"formula": "K3Cd2SbO6", "space_group": "C2/m", "property": "point defect", "of": {"defect": "O vacancy", "site": ["O", "4i", 0.2735, 0, 0.6895]}, "method": {"name": "r²SCAN supercell at one k-point, searched from several starting structures in PBEsol, corrected for its size, and set against HSE06's band edges", "program": "VASP 6.6.1, with our DFT code for the band edges and the permittivity, and pydefect 0.10.1 for the correction", "known_error": "Seven anion vacancies' levels were 0.6 eV from measured ones on average; formation energies were 0.5 eV off for Schottky and Frenkel pairs, nearly all in halides, and a like calculation of neutral oxygen vacancies was 0.8 eV off."}, "notes": ["The remaining notes are on the crystal's structure and ground state.", "The gap of an oxide of Zn, Cd, In or tetravalent Sn in r²SCAN is often half the real one."], "caution": "Some of these results are doubtful; see the notes after them.", "values": {"host_band_gap_eV": 3.33, "stable_charges": [2, 1, 0], "further_charges_may_be_stable": true, "transition_levels": [{"charges": "+2/+1", "above_valence_band_eV": 1.91, "below_conduction_band_eV": 1.42}, {"charges": "+1/0", "above_valence_band_eV": 2.22, "below_conduction_band_eV": 1.11}], "formation_energy_with_fermi_level_at_valence_band_top_eV": {"+2": -2.56, "+1": -0.65, "0": 1.57}, "formation_energy_with_fermi_level_in_mid_gap_eV": 0.77, "growth_for_these_energies": {"favours_the_defect": "most", "chemical_potentials_from_elements_at_0_K_eV": {"O": -2.56}, "in_equilibrium_with": ["solid KCd₁₃ from the Materials Project", "solid K₃SbO₃ from the Materials Project", "solid K₄Sb₂O₅ from the Materials Project"]}, "opposite_growth": {"chemical_potentials_from_elements_at_0_K_eV": {"O": -1.1}, "in_equilibrium_with": ["O₂ gas at 1000 K and 1 bar"], "adds_to_formation_energy_eV": 1.46}, "unpaired_electrons": {"+2": 0, "+1": 1, "0": 0}, "capture_of_a_carrier": {"charge_before": 1, "captures": "hole", "zero_phonon_line_eV": 1.91, "relaxation_energy_eV": 1.07, "mean_phonon_energy_meV": 44, "huang_rhys_factor": 24.3, "classical_barrier_to_nonradiative_capture_eV": 0.16, "emission_peak_if_radiative_eV": 0.84, "emission_width_at_300_K_eV": 0.61}}, "structure": {"cell": {"a": 5.797, "b": 10.029, "c": 6.353, "beta": 107.64}, "sites": [["K", "2a", 0, 0, 0], ["K", "4g", 0, 0.324, 0], ["Cd", "4h", 0, 0.1659, 0.5], ["Sb", "2d", 0, 0.5, 0.5], ["O", "4i", 0.2735, 0, 0.6895], ["O", "8j", 0.2084, 0.3542, 0.6859]], "relaxed_in": "r²SCAN", "starting_structure": "a calculated one from the Alexandria database"}, "ground_state": {"method": "r²SCAN", "program": "our DFT code", "energy_above_hull_meV_per_atom": 0, "magnetic_order": "none"}, "notes_on_the_results": {"notes": ["Charges from +2 to 0 were calculated, in a supercell of 60 atoms whose images lie 9.8 Å apart. There, at one mean-value k-point, away from Γ, VASP relaxed eight defect structures with PBEsol, and then, with r²SCAN, the best at each charge that the defect held. A relaxation stops, often at its first step in the second functional, once it is predicted to gain under 4 meV more in the first or 8 meV in the second, and that gain is counted. One that runs out of steps may have up to 50 meV left. The size correction (after Kumagai and Oba) uses a static permittivity of 7.8 to 11.8 by axis. Of two sites it is on the one that is lowest at a charge of +2, by 0.08 eV in PBEsol. Its other charges were started only there, and on another site its levels may differ.", "Aligned by the mean electrostatic potential, HSE06's valence-band top lies 0.76 eV below r²SCAN's, and its conduction-band bottom 0.24 eV above r²SCAN's, whose gap is 2.32 eV with the supercell's settings. These values leave out spin–orbit coupling, which hardly changes the ground state's gap. Unless it is said below, a deep level stays put while those edges move, so its depth changes by that edge's shift.", "At a charge of +2, its nearest Sb (at first 2.03 Å away) moves about 0.25 Å outwards, and its 2 nearest Cd (at first 2.36 Å away) move about 0.15 Å outwards. At a charge of +1, with one unpaired electron and 72% of the atoms' spin on four O and one Sb, its nearest Sb (at first 2.03 Å away) moves about 0.05 Å outwards, and its 2 nearest Cd (at first 2.36 Å away) move about 0.1 Å outwards. At a charge of 0, its nearest Sb (at first 2.03 Å away) moves about 0.15 Å inwards, and its 2 nearest Cd (at first 2.36 Å away) move about 0.05 Å outwards.", "At a charge of +1 the defect can capture a hole from the valence-band top, which frees 1.91 eV. The atoms then move, by 2.9 amu^½ Å in mass-weighted distance, and give 1.07 eV to phonons, so the emission peaks at 0.84 eV. Of that relaxation, 0.35 eV is the correction for the cell's size, mostly for the ions' polarisation beyond it. The motion and its forces are only those within the cell. By the forces that set off that motion, the phonons' mean energy is 44 meV, and so the Huang–Rhys factor is 24. That makes the band 0.51 eV wide at half its height in the cold, and 0.61 eV at 300 K. The two states' parabolas cross 0.16 eV up, which is the classical barrier to capture without light. Any error in HSE06's gap passes into these energies. Stiff modes rule the phonons' mean energy, so the Huang–Rhys factor is a lower bound. The hole is taken from its band's edge, though by this method it first traps itself in this crystal, by 0.38 eV, which would lower the zero-phonon line by as much. In our tests in GaN, this method's emission peaks were 0.15 to 0.9 eV too low.", "No run was made at a negative charge, since the search stops where PBEsol shows no level of the defect's own for more electrons, so such a state isn't ruled out.", "O₂ is taken as no richer than at 1000 K and 1 bar, and all else is at 0 K. With the Fermi level less than 1.28 eV above the valence-band top its energy is below zero, so it would form until it had pushed the Fermi level back.", "HSE06 often makes so wide a gap too narrow, by a few tenths of an eV or, in the widest, by over 2 eV, so levels may lie further from one edge or both than is given, and one just inside the true gap may be missed. The edges' error also passes into the formation energies of charged states, and of those with a shallow or localised carrier."]}, "run_times": {"this_property": ["Our DFT code, r²SCAN single point (12 atoms, 60 k-points): 20 s on 4 vCPUs (Intel Xeon Platinum 8259CL).", "Our DFT code, HSE06 single point with band energies (12 atoms, 63 k-points, bands at 4 k-points): 2.4 min on 16 vCPUs (Intel Xeon).", "Our DFT code, r²SCAN single point with band energies (12 atoms, 5×5×5 k-mesh, bands at 4 k-points): 20 s on 4 vCPUs (Intel Xeon).", "Our DFT code, r²SCAN DFPT Γ-point phonons, permittivity and Born charges with their ground state (12 atoms, 100 k-points, further k-points of its own for the field's response): 39 s on 16 vCPUs (Intel Xeon).", "pydefect, finite-size charge corrections, 9 runs: 2 to 3 s each on 4 vCPUs (AMD EPYC), summing to 20 s.", "Its runs, timed or not, include those on the perfect crystal, and any on an element, but not those behind its hull of competing phases."]}}